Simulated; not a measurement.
{"formula": "PtRhTe6", "space_group": "R-3", "property": "electric field gradients and quadrupole couplings", "method": {"name": "r²SCAN+rVV10", "program": "dft", "known_error": "These runs use's own PAW data, which differ from the ground state's."}, "notes": ["The gradients are for atoms at rest. Vzz is the tensor's principal value of largest size.", "Spin–orbit coupling is left out, which can move the gradients at and beside Pt and Te. In our tests it moved some heavy elements' by next to nothing, and Bi's in Bi₂Se₃ by over half.", "We haven't compared a gradient at Pt with measurement, so the known error doesn't cover it."], "caution": "Some of these results are doubtful; see the notes after them.", "values": {"sites": {"Pt": {"Vzz_1e21_V_per_m2": -2.55, "asymmetry": 0.0, "Vzz_axis": "along c"}, "Rh": {"Vzz_1e21_V_per_m2": -2.63, "asymmetry": 0.0}, "Te": {"Vzz_1e21_V_per_m2": -19.4, "asymmetry": 0.36}}}, "structure": {"cell": {"a": 6.585, "c": 16.07}, "sites": [["Pt", "3a", 0, 0, 0], ["Rh", "3b", 0, 0, 0.5], ["Te", "18f", 0.0049, 0.303, 0.2495]], "relaxed_in": "r²SCAN+rVV10", "starting_structure": "a calculated one from the Alexandria database"}, "ground_state": {"method": "r²SCAN+rVV10", "program": "dft", "energy_above_hull_meV_per_atom": 87, "magnetic_order": "none"}, "notes_on_the_results": {"notes": ["By Löwdin's projections in the DFT code, Pt's d orbitals hold 8.92 electrons, and dxy + dx²−y² − (dxz + dyz)/2 − dz² is −0.07, with z along the axis of Vzz. These counts move charge from anions to cations, so they compare only between sites with like neighbours, and to about 0.03 electron. A positive imbalance makes Vzz more positive, but uneven p orbitals, which aren't counted, often outweigh it.", "The gradient at Pt is what is left of large parts that cancel.", "At Rh and Te, a coarser mesh of k-points may change the gradient by up to a quarter, or by 0.04 × 10²¹ V/m² where it is small."]}, "run_times": {"this_property": ["r²SCAN+rVV10 single point with electric field gradients (8 atoms, 2,000 k-points): 31 s on 16 vCPUs (Intel Xeon).", "r²SCAN+rVV10 single point with electric field gradients on a coarser k-mesh as a check (8 atoms, 10×10×10 k-mesh): 2.4 min on 4 vCPUs (Intel Xeon).", "r²SCAN+rVV10 single point (8 atoms, 432 k-points): 13 s on 16 vCPUs (AMD EPYC).", "Together these used 21 vCPU-minutes."]}}